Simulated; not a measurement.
{"formula": "V3As2", "space_group": "P4/m", "property": "surface energy and work function", "of": {"face": "(2 1 0)", "terminations": ["V, with 2 V at 0.10 Å and VAs2 at 0.41 Å beneath it as cut", "V, with VAs2 at 0.41 Å beneath it as cut"]}, "method": {"name": "r²SCAN on a slab", "program": "dft", "known_error": "In our r²SCAN tests on four faces of Fe and Ni, work functions were 0.25 to 1.0 eV too low, and Fe's mean surface energy matched measurement; other magnets' are untested."}, "notes": ["The slab was started in the crystal's magnetic order, and no other was tried at the face.", "The surface stress is rough: in our test on one face of a metal, it went from 0.8 to 1.9 N/m with the mesh and the thickness.", "The moments are sizes, for each element's outermost atoms, however deep those lie. Each is within a sphere whose radius is about 0.4 of its atom's shortest bond, so a change in that bond at the face changes the value by that alone.", "The cut isn't flat, but goes round some atoms.", "The cut breaks 21.2 V–As (2.44 to 2.74 Å) and 18.4 V–V (2.71 to 3.23 Å) bonds per nm², for the two new faces together.", "The slab's two sides differ, so its energy and stress are their means, and any pair of numbers is in the order of the terminations.", "The slab is bare and stoichiometric. A learned potential (PET-OMat) chose its cut and starting positions, from which r²SCAN relaxed it, with its middle held. A reconstruction may have been missed, and no other thickness was tried.", "The remaining notes are on the crystal's structure and ground state.", "r²SCAN can give a metal moments that are too large, or that the real one lacks, and can choose the wrong order.", "r²SCAN's large moments on V made several metals' volumes over 5% too large in our tests."], "structure": {"cell": {"a": 9.531, "c": 3.319}, "sites": [["V", "1a", 0, 0, 0], ["V", "1d", 0.5, 0.5, 0.5], ["V", "2e", 0, 0.5, 0], ["V", "4j", 0.3146, 0.3736, 0], ["V", "4k", 0.1022, 0.7893, 0.5], ["As", "4j", 0.0875, 0.2546, 0], ["As", "4k", 0.217, 0.548, 0.5]], "relaxed_in": "r²SCAN", "starting_structure": "a measured one from the Crystallography Open Database", "slab": {"atoms": 60, "thickness_A": 12.8, "surface_cell": {"a": 3.32, "b": 21.31, "gamma": 90.0}}}, "values": {"mean_surface_energy_J_per_m2": 1.55, "work_function_eV": [3.78, 4.08], "mean_tensile_surface_stress_averaged_over_directions_N_per_m": 0.4, "outer_atoms_move_out_from_slab_middle_A": [{"V": -0.25}, {"V": -0.26}], "moment_within_spheres_of_topmost_atoms_μB": [{"V": 1.29}, {"V": 1.37}], "their_moment_within_spheres_in_the_crystal_μB": [{"V": 1.33}, {"V": 1.33}]}, "ground_state": {"method": "r²SCAN", "program": "dft", "energy_above_hull_meV_per_atom": 1, "magnetic_order": "ferrimagnetic"}, "run_times": {"this_property": ["The learned potential PET-OMat, first guess at the structure, which DFT may not use (20 atoms): 10 s on 4 vCPUs (AMD EPYC).", "The learned potential PET-OMat, screening and relaxations of candidate slabs, 3 runs (at most 96 atoms): from 45 s (1 face) to 5.0 min (11 faces) on 16 vCPUs, summing to 8.1 min.", "r²SCAN relaxation in a fixed cell, 5 runs (spin-polarised, cell with vacuum, 6 steps): from 3.9 min (40 atoms, 33 k-points) to 13 min (80 atoms, 22 k-points) on 16 vCPUs (AMD EPYC), summing to 32 min.", "r²SCAN single point, 10 runs (spin-polarised): from 65 s (20 atoms, 850 k-points) to 9.8 min (80 atoms, 51 k-points, cell with vacuum) on 16 vCPUs (AMD EPYC), summing to 36 min.", "Together these used 20 vCPU-hours.", "These runs were for 5 cuts of its faces together."]}}